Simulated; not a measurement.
{"formula": "La2GeI2", "space_group": "R-3m", "property": "point defect", "of": {"defect": "Pr on La's site"}, "method": {"name": "r²SCAN+rVV10 supercell at one k-point, searched from several starting structures in PBEsol, corrected for its size, and set against HSE06's band edges, with the 4f electrons of Pr held in the core, as many as Pr³⁺ has", "program": "VASP 6.6.1, with our DFT code for the band edges and the permittivity, and pydefect 0.10.1 for the correction", "known_error": "This sort of defect wasn't checked systematically, but donors' levels deeper than 0.1 eV were 0.4 eV from measured ones on average, and anion vacancies' 0.6 eV; any level at which the 4f shell of Pr gains or loses an electron is missing, and so is any charge that needs one; formation energies were 0.5 eV off for Schottky and Frenkel pairs, nearly all in halides, and a like calculation of neutral oxygen vacancies was 0.8 eV off."}, "notes": ["Charges from +2 to −2 were calculated, in a supercell of 50 atoms whose images lie 11.8 Å apart. There, at one mean-value k-point, away from Γ, VASP relaxed 15 defect structures with PBEsol, and then, with r²SCAN+rVV10, the best at each charge that the defect held. A relaxation stops, often at its first step in the second functional, once it is predicted to gain under 4 meV more in the first or 8 meV in the second, and that gain is counted. One that runs out of steps may have up to 50 meV left. The size correction (after Kumagai and Oba) uses a static permittivity of 7 to 35 by axis.", "An electron that might trap itself beside it wasn't sought. Only the nearest neighbours are listed, so longer bonds may be left out."], "caution": "Some of these results are doubtful; see the notes after them.", "values": {"stable_charges": null, "transition_levels": null, "formation_energy_with_fermi_level_at_valence_band_top_eV": null, "formation_energy_with_fermi_level_in_mid_gap_eV": null}, "structure": {"cell": {"a": 4.47, "c": 32.493}, "sites": [["La", "6c", 0, 0, 0.3851], ["Ge", "3a", 0, 0, 0], ["I", "6c", 0, 0, 0.2183]], "relaxed_in": "r²SCAN+rVV10", "starting_structure": "a measured one from the Crystallography Open Database"}, "ground_state": {"method": "r²SCAN+rVV10", "program": "our DFT code", "energy_above_hull_meV_per_atom": 0, "magnetic_order": "none"}, "notes_on_the_results": {"notes": ["The band edges are HSE06's, by our DFT code, 0.7 eV apart. Aligned by the mean electrostatic potential, HSE06's valence-band top lies 0.10 eV below r²SCAN+rVV10's, and its conduction-band bottom 0.02 eV above r²SCAN+rVV10's, whose gap is 0.58 eV with the supercell's settings. These values leave out spin–orbit coupling, which narrows the ground state's gap by 0.08 eV. Unless it is said below, a deep level stays put while those edges move, so its depth changes by that edge's shift.", "The defect's levels aren't settled, since not every starting structure settled in the search for a distortion that traps a hole there.", "What follows is what came out all the same, and none of it is settled. The states that are counted give no level in the gap.", "At a charge of 0, it has 3 Ge at 3.05 Å and 3 I at 3.29 Å, where La had 3 Ge at 3.08 Å and 3 I at 3.30 Å.", "Formation energy, not settled: 0.03 eV with the Fermi level in mid-gap (0.03 eV at the valence-band top and 0.03 eV at the conduction-band bottom), under the conditions of growth that favour the defect most, with chemical potentials, counted from the elements at 0 K, of −1.10 eV for Pr and −1.23 eV for La, in equilibrium with solid Pr₂GeI₂ (structure by analogy).", "The 4f electrons of Pr are held in the core, so any band edge, level or trapping that they would bring is left out. Much of the conduction-band bottom lies on La, whose 4f levels r²SCAN+rVV10 misplaces, so the defect's levels are less sure than usual. Not every starting structure settled in the search for a distortion that traps a hole at a charge of 0, so a lower state at a charge of +1 may have been missed.", "The remaining notes are on the crystal's structure and ground state.", "At its size, the gap in r²SCAN+rVV10 is typically 20 to 40% too narrow, by our tests, and can be under half the real one."]}, "run_times": {"this_property": ["Our DFT code, r²SCAN single point, 2 runs (5 atoms): 6 s (50 k-points) and 8 s (338 k-points) on 4 vCPUs (AMD EPYC).", "Our DFT code, r²SCAN single point with band energies, 2 runs (5 atoms, 121 k-points): 9 s (bands at 95 k-points) and 9 s (bands at 34 k-points) on 4 vCPUs (AMD EPYC).", "Our DFT code, HSE06 single point with band energies (5 atoms, 100 k-points, bands at 3 k-points): 80 s on 16 vCPUs (Intel Xeon).", "Our DFT code, r²SCAN single point with band energies (5 atoms, 98 k-points, bands at 4 k-points): 9 s on 4 vCPUs (Intel Xeon).", "Our DFT code, r²SCAN DFPT Γ-point phonons, permittivity and Born charges with their ground state (5 atoms, 338 k-points, further k-points of its own for the field's response): 88 s on 16 vCPUs (Intel Xeon).", "pydefect, finite-size charge corrections, 12 runs: 2 to 3 s each on 4 vCPUs (AMD EPYC), summing to 26 s.", "Its runs, timed or not, include those on the perfect crystal, and any on an element, but not those behind its hull of competing phases."]}}